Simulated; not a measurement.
{"formula": "K3Ba2NpS6", "space_group": "C2/m", "property": "magnetic ordering temperature, exchange couplings and magnons", "method": {"name": "r²SCAN+rVV10 fit to collinear orders' energies, with a classical Monte Carlo", "program": "The DFT code and UppASD 6.0.2", "known_error": "Our tests had too few crystals with such spins to give its error."}, "notes": ["These values belong to the calculated collinear order, which may well not be the real one, and another order would have others.", "The couplings are from the energies of collinear orders, with the relaxed crystal held. 10 runs were made, in cells of up to 24 atoms. The k-meshes have 30 to 32 points.", "The Curie–Weiss temperature is much rougher than an ordering temperature, and can have the wrong sign where couplings compete.", "With the same couplings, quantum spins S would have mean-field and Curie–Weiss temperatures (S + 1)/S times as large as these classical ones.", "The remaining notes are on the crystal's structure and ground state.", "A partly filled 5f shell has several states in r²SCAN, and a calculation can end in one that is up to 0.1 eV per atom above the lowest, with another gap and another ranking of the magnetic orders.", "The ground state's moments on neptunium are the spins alone, without the orbital moments that spin–orbit coupling brings. The real moments on neptunium, and their order, may be quite different, or they may vanish.", "r²SCAN puts the filled 5f levels of neptunium too high and the empty ones too low, so the real gap may be much wider than r²SCAN's.", "r²SCAN+rVV10 can choose the wrong magnetic order, or give one to a crystal that really has none."], "caution": "Some of these results are doubtful; see the notes after them.", "structure": {"cell": {"a": 7.585, "b": 13.115, "c": 7.646, "beta": 109.63}, "sites": [["K", "2a", 0, 0, 0], ["K", "4g", 0, 0.3293, 0], ["Ba", "4h", 0, 0.1671, 0.5], ["Np", "2d", 0, 0.5, 0.5], ["S", "4i", 0.2882, 0, 0.71], ["S", "8j", 0.2163, 0.356, 0.7153]], "relaxed_in": "r²SCAN+rVV10", "starting_structure": "a calculated one from the Alexandria database"}, "values": {"neel_temperature_K": null}, "ground_state": {"method": "r²SCAN+rVV10", "program": "dft", "energy_above_hull_meV_per_atom": 31, "magnetic_order": "antiferromagnetic", "kind_of_order_is_decided_in_this_method": false}, "notes_on_the_results": {"notes": ["Because of the f moments of Np, none of the figures below is given as a value.", "They are fitted to E = −Σ J e·e over pairs of unit vectors, so a positive J favours parallel spins. There are 4 couplings, out to 8.8 Å, which take in those of longer bonds. Of the couplings, 2 are too small to tell from none, and taken as none. The fit misses the energies by 0.03 meV per spin, where those energies span 0.70 meV per spin. So large a misfit could hide weak couplings that matter, so the results are rough. The spins are Np 2.0 μB, by the orders' net moments. Spin–orbit coupling is left out, and the functional describes the f moments of Np badly, so what follows may be far from the truth.", "The chief couplings in meV, each with the first atom's number of such neighbours and how their spins lie: Np–Np −0.16 (4 at 7.58 Å, opposed), −0.05 (2 at 7.58 Å, parallel).", "All of one atom's couplings add up to: Np +0.56 meV. In such a sum each counts as positive where it favours this order. In the model, parallel spins lie 0.65 meV per spin above this order, with the structure held.", "In the model this order is stable against every small turn, so no spiral, canting or other order lies lower.", "In a classical Monte Carlo (UppASD) it orders at 0.76 K, against 2.2 K in mean field. In one direction its order has next to no stiffness, since its layers or chains are hardly coupled or since couplings cancel, and a lone layer or chain of such spins never quite orders. So the Monte Carlo's figure is only an estimate: the temperature at which the order spreads across the finite sample that was simulated, or across one of its layers. Whether and where the real crystal orders would depend on its anisotropy and on quantum fluctuations, which are left out. The Curie–Weiss temperature is −2.9 K for these classical spins.", "Magnons, by UppASD's linear spin-wave theory without anisotropy: their band is 0.65 meV wide, and long waves travel at 0.65 km/s in the fastest direction. The long waves' speed in the slowest direction couldn't be settled.", "The remaining notes are on the crystal's structure and ground state.", "The magnetic order is undecided, since the lowest states are too close to rank with confidence. The spins lie 7.6 Å or more apart and hardly couple, so they would be paramagnetic at all but the lowest temperatures.", "The gap depends on the order: in r²SCAN+rVV10 and on the same k-points, another state, with a net moment of 2.0 μB per formula unit, has a gap that is 0.14 eV narrower."]}, "run_times": {"this_property": ["r²SCAN+rVV10 single point, 10 runs (24 atoms, spin-polarised): from 39 s to 2.5 min (both of those: 32 k-points) on 16 vCPUs, summing to 14 min.", "UppASD, classical Heisenberg Monte Carlo temperature scan with the model's ground state and spin waves (2 spins and 6 couplings per cell, supercells of some thousands of spins): 17 s on 16 vCPUs (Intel Xeon).", "Together these used 3.9 vCPU-hours."]}}